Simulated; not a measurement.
{"formula": "SrCuBi", "space_group": "P6_3/mmc", "property": "dilute substitutional solute", "of": {"solute": "Sn"}, "method": {"name": "r²SCAN+rVV10 supercell, relaxed in a fixed cell and corrected for its strain", "program": "dft", "known_error": "In pure non-magnetic metals, plain r²SCAN missed 22 measured heats of solution by 0.13 eV on average and up to 0.5, 32 changes of volume by 0.6 Å³ and up to 3.8, with transition metals' the worst, and 18 bindings with a vacancy by 0.07 eV and up to 0.2, and all three heats at saturation were 0.3 to 0.7 eV too high; no compound was checked."}, "notes": ["One atom of Sn took the place of one of Bi or Cu or Sr in a supercell of 48 atoms that repeats every 11.9 Å, and the atoms were relaxed in the fixed cell. Each of three unlike sites was calculated.", "The values leave out spin–orbit coupling."], "caution": "Some of these results are doubtful; see the notes after them.", "structure": {"cell": {"a": 4.61, "c": 8.85}, "sites": [["Sr", "2a", 0, 0, 0], ["Cu", "2c", "1/3", "2/3", 0.25], ["Bi", "2d", "1/3", "2/3", 0.75]], "relaxed_in": "r²SCAN+rVV10", "starting_structure": "a calculated one from the Materials Project"}, "values": {"replaces": "Bi", "heat_of_solution_from_its_element_eV": 0.12, "chemical_potential_of_the_replaced_atom_for_that_heat_from_its_element_eV": -0.19, "heat_of_solution_at_saturation_eV": 0.24, "change_of_volume_Å3_per_solute_atom": -4.3}, "ground_state": {"method": "r²SCAN+rVV10", "program": "dft", "energy_above_hull_meV_per_atom": 40, "magnetic_order": "none"}, "notes_on_the_results": {"notes": ["Its heat of solution on Bi is 0.12 eV, counted from grey Sn (space group Fd-3m). By these energies the host lies above a mixture of other phases, and so can't grow in equilibrium. The conditions that those would set stand in for its growth, with a chemical potential, counted from the element at 0 K, of −0.19 eV for Bi. The heat would be 1.16 eV on Cu and 1.32 eV on Sr. At saturation the heat on Bi is 0.24 eV, with chemical potentials, counted from the elements at 0 K, of −0.12 eV for Sn and −0.19 eV for Bi, in equilibrium with elemental Cu, solid Sr₁₁Bi₁₀ from the Materials Project, solid Sr₂Bi₃ from the Materials Project and solid SrCu₉Sn₄ from the Materials Project. The higher the heat at saturation, the less dissolves. The host lies 40 meV per atom above its competing phases of other formulas, and is taken as level with them for the chemical potentials, which is a convention: setting them by the host and some of those phases could move a heat by many times that much. r²SCAN+rVV10 puts grey tin about 0.1 eV too low beside the metal, which raises a heat that is counted from it.", "With the Sn on Bi, relaxing moves the nearest atoms: 3 Cu by 0.09 Å inwards. The Sn stays on the site, and as nearest neighbours has 3 Cu at 2.57 Å. By the cell's stress and the host's bulk modulus, each atom of Sn would shrink the crystal by 4.3 Å³, or 16% of a mean atom's volume. This state has no moments, and no run started with one on the solute.", "On Cu the Sn would change the volume by +21.7 Å³, and has 3 Bi at 2.95 Å and 6 Sr at 3.43 Å. On Sr it would change the volume by −5.6 Å³, and has 6 Cu at 3.43 Å and 6 Bi at 3.45 Å.", "No site between the atoms was calculated. Each cell was relaxed again after the Sn had been pushed 0.3 Å off its place, so that no symmetry could hold it. That gained no more than 0.02 eV. A lower form may still have been missed. Zero-point motion and the entropy of vibrations are left out.", "Only the neutral solute was calculated. The host's bands only touch or overlap slightly, so the real crystal may have a gap, and a charged solute may then cost less.", "The remaining notes are on the crystal's structure and ground state.", "The ground state's bands, in r²SCAN+rVV10, touch or overlap only slightly, and that functional can close a real gap.", "Spin–orbit coupling takes the ground state's density of states at the Fermi level from 0.01 to 0.10 per eV per atom."]}, "run_times": {"this_property": ["Choice of a supercell: 3 s on 16 vCPUs (AMD EPYC).", "r²SCAN+rVV10 single point (6 atoms, 1,000 k-points): 18 s on 4 vCPUs (AMD EPYC 9R45).", "r²SCAN+rVV10 single point, 2 runs (6 atoms, 1,000 k-points): 23 to 24 s each on 4 vCPUs (AMD EPYC).", "r²SCAN+rVV10 single point, 6 runs (48 atoms): from 41 s (16 k-points, spin-polarised) to 2.0 min (5×5×5 k-mesh) on 16 vCPUs, summing to 8.4 min.", "r²SCAN+rVV10 relaxation in a fixed cell, 9 runs (48 atoms, 16 k-points): from 27 s (3 steps) to 1.9 min (7 steps) on 16 vCPUs, summing to 8.5 min.", "Together these used 4.6 vCPU-hours.", "Its runs, timed or not, include those on the perfect crystal, but not any shared ones behind its elements' energies and its competing phases."]}}